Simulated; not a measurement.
{"material": "amorphous Ca₀.₉Zn₀.₁O₁ on Si", "family": "amorphous insulators on silicon, germanium and other cubic channels", "design": {"channel": "Si", "host": "Ca", "guest": "Zn", "share": 0.1, "nitrogen": 0}, "what": "one periodic stack of amorphous Ca₀.₉Zn₀.₁O₁ and Si(001), with two interfaces", "formula": "Ca57Zn6O79Si88", "method": "A stack is periodic, with two abrupt interfaces on Si(001), and has no native oxide, interlayer, hydrogen or fixed charge. The insulator has just enough extra anions to take the electrons of the faces' cut bonds. The insulator was melted and quenched between the faces by the learned potential PET-MAD, with every mass set to 25 u, under restraints that keep the channel whole, its back bonds free of anions, the anions apart and the film unpolarised. Then r²SCAN relaxed it for up to about eight steps at one k-point, with the channel's inner planes held, and lined up the two sides by the potentials at their atoms. The insulator's edges are medians over 6 cells of the glass alone, which PET-MAD quenched and r²SCAN relaxed. They are from PBE0 with 1/ε∞ of exact exchange, in one snapshot of PET-MAD's zero-point and 300 K vibrations. The channel's edges are HSE06's at r²SCAN's lattice, with the valence edge raised as spin–orbit coupling raises r²SCAN's. The code is our DFT code, but for the channel's lattice and spin–orbit shift and the glass's ε∞, which are VASP's.", "check_against_measurements": {"summary": "This method failed its check, against internal photoemission from one group on 12 channels and photoemission from seven groups on silicon. Between channels, a change in the insulator's conduction edge over the channel's valence edge was 0.68 eV off (root mean square), where 0.5 was allowed and predicting no change gives 0.70. A change of insulator was 0.69 eV off for electrons, against 0.64, and 0.87 for holes, against 0.92. Without silica, both were about twice as far off as predicting no change. Against internal photoemission, the conduction edges of insulators other than silica lay 0.5 eV too low on silicon, on average, and 0.5 eV too high on germanium. Barriers for holes were 0.7 eV too high on average, and Al₂O₃'s and HfO₂'s on silicon 0.9 to 2.3 eV too high. Nine of the alloy channels weren't compared, SiGe among them. The channel's gap, which the barrier for electrons subtracts, is unchecked, as are the density, the permittivity and the bonds.", "properties": {}}, "caveats": ["The potential feels no long-range field, and it sets where the ions near the interface end up, and so the interface's dipole. Melting eight pairs again in r²SCAN moved their mean barriers by up to 0.7 eV, and the standard errors leave that out.", "A stack has a gap if r²SCAN gives it over 0.3 eV at its one k-point. The others are averaged in, and the mean is unsound if they are the majority.", "By our own rule, a cell is partly crystallised if its cations' strongest Bragg peak is over half a perfect crystal's. Glassy ones have 0.15 to 0.4 of it, and some lie between.", "The hybrid's gaps of these glasses can miss those of real films by about 2 eV either way. Silica's is 9.9 eV against a measured 8.9 (Afanas'ev and Stesmans, 2000)."], "this_stack": {"electron_barrier_ev": 1.195, "hole_barrier_ev": 2.484, "r2scan_gap_at_one_k_point_ev": 1.105}, "mean_of_all_stacks": {"electron_barrier_ev": 0.999, "hole_barrier_ev": 2.68, "percent_with_a_gap": 100.0}, "partly_crystallised": false, "strongest_bragg_peak_of_the_cations": 0.259, "mean_atom_of_the_channel_faces": {"bonds_to_insulator_anions": 2.0, "bonds_to_insulator_cations": 0.0, "bonds_along_the_face": 0.0, "share_with_under_four_bonds": 0.0}, "largest_force_left_ev_angstrom": 0.12, "quench_ps": 14.1, "structure_from_learned_potential": {"lattice_angstrom": [[10.88, 0.0, 0.0], [0.0, 10.88, 0.0], [0.0, 0.0, 35.27]], "sites_fractional": [["Si", 0.0182, 0.0242, 0.3866], ["Si", 0.2295, 0.2303, 0.3859], ["Si", 0.9804, 0.4707, 0.39], ["Si", 0.2679, 0.7764, 0.3833], ["Si", 0.483, 0.9725, 0.3881], ["Si", 0.7742, 0.2638, 0.3857], ["Si", 0.5253, 0.5214, 0.3876], ["Si", 0.7335, 0.7305, 0.3903], ["Si", 0.1228, 0.3733, 0.3474], ["Si", 0.3776, 0.122, 0.3491], ["Si", 0.124, 0.882, 0.3471], ["Si", 0.3789, 0.6265, 0.3474], ["Si", 0.6304, 0.3775, 0.3483], ["Si", 0.879, 0.1264, 0.3461], ["Si", 0.6289, 0.8715, 0.349], ["Si", 0.8776, 0.6222, 0.3519], ["Si", 0.001, 0.2509, 0.3075], ["Si", 0.2515, 0.0023, 0.3083], ["Si", 0.9986, 0.7492, 0.3107], ["Si", 0.2507, 0.5002, 0.3095], ["Si", 0.5011, 0.2515, 0.3101], ["Si", 0.7501, 0.9996, 0.3094], ["Si", 0.5027, 0.7514, 0.3086], ["Si", 0.7537, 0.5033, 0.3095], ["Si", 0.125, 0.125, 0.2699], ["Si", 0.375, 0.375, 0.2699], ["Si", 0.125, 0.625, 0.2699], ["Si", 0.375, 0.875, 0.2699], ["Si", 0.625, 0.125, 0.2699], ["Si", 0.875, 0.375, 0.2699], ["Si", 0.625, 0.625, 0.2699], ["Si", 0.875, 0.875, 0.2699], ["Si", 0.0, 0.0, 0.2314], ["Si", 0.25, 0.25, 0.2314], ["Si", 0.0, 0.5, 0.2314], ["Si", 0.25, 0.75, 0.2314], ["Si", 0.5, 0.0, 0.2314], ["Si", 0.75, 0.25, 0.2314], ["Si", 0.5, 0.5, 0.2314], ["Si", 0.75, 0.75, 0.2314], ["Si", 0.125, 0.375, 0.1928], ["Si", 0.375, 0.125, 0.1928], ["Si", 0.125, 0.875, 0.1928], ["Si", 0.375, 0.625, 0.1928], ["Si", 0.625, 0.375, 0.1928], ["Si", 0.875, 0.125, 0.1928], ["Si", 0.625, 0.875, 0.1928], ["Si", 0.875, 0.625, 0.1928], ["Si", 0.0, 0.25, 0.1542], ["Si", 0.25, 0.0, 0.1542], ["Si", 0.0, 0.75, 0.1542], ["Si", 0.25, 0.5, 0.1542], ["Si", 0.5, 0.25, 0.1542], ["Si", 0.75, 0.0, 0.1542], ["Si", 0.5, 0.75, 0.1542], ["Si", 0.75, 0.5, 0.1542], ["Si", 0.125, 0.125, 0.1157], ["Si", 0.375, 0.375, 0.1157], ["Si", 0.125, 0.625, 0.1157], ["Si", 0.375, 0.875, 0.1157], ["Si", 0.625, 0.125, 0.1157], ["Si", 0.875, 0.375, 0.1157], ["Si", 0.625, 0.625, 0.1157], ["Si", 0.875, 0.875, 0.1157], ["Si", 0.0024, 0.9982, 0.0762], ["Si", 0.2532, 0.2481, 0.0755], ["Si", 0.0032, 0.498, 0.0772], ["Si", 0.2455, 0.7549, 0.0774], ["Si", 0.5027, 0.9972, 0.0776], ["Si", 0.7482, 0.2529, 0.0773], ["Si", 0.5009, 0.4994, 0.0764], ["Si", 0.7524, 0.7474, 0.0755], ["Si", 0.1305, 0.3784, 0.037], ["Si", 0.3814, 0.1186, 0.0378], ["Si", 0.1258, 0.8767, 0.0351], ["Si", 0.3738, 0.6309, 0.0409], ["Si", 0.6255, 0.3757, 0.0361], ["Si", 0.8786, 0.1299, 0.0404], ["Si", 0.6249, 0.8743, 0.0373], ["Si", 0.8834, 0.622, 0.0371], ["Si", 0.9864, 0.2692, 0.0003], ["Si", 0.2747, 0.9827, 0.997], ["Si", 0.0241, 0.7265, 0.9963], ["Si", 0.2388, 0.5272, 0.0004], ["Si", 0.5242, 0.22, 0.9984], ["Si", 0.7396, 0.02, 0.0025], ["Si", 0.4751, 0.7686, 0.0002], ["Si", 0.7786, 0.4791, 0.9984], ["Ca", 0.7489, 0.7598, 0.9496], ["O", 0.2609, 0.827, 0.6695], ["O", 0.308, 0.481, 0.9623], ["O", 0.8227, 0.2947, 0.7851], ["Ca", 0.5691, 0.5255, 0.6753], ["Ca", 0.5466, 0.0495, 0.6188], ["O", 0.1587, 0.0182, 0.5828], ["O", 0.6154, 0.7882, 0.7948], ["Ca", 0.6064, 0.2287, 0.6919], ["O", 0.2037, 0.5968, 0.8734], ["Ca", 0.3027, 0.7266, 0.7191], ["O", 0.0862, 0.8685, 0.8872], ["Ca", 0.7277, 0.4835, 0.8899], ["O", 0.6021, 0.0668, 0.7414], ["O", 0.3073, 0.2652, 0.7402], ["O", 0.3559, 0.5883, 0.785], ["Ca", 0.7976, 0.1859, 0.8464], ["O", 0.9226, 0.4683, 0.8753], ["O", 0.4777, 0.2134, 0.4867], ["O", 0.0331, 0.1027, 0.7479], ["Ca", 0.2256, 0.7992, 0.4796], ["Ca", 0.2547, 0.2643, 0.9447], ["Ca", 0.1206, 0.9335, 0.7256], ["Ca", 0.8809, 0.499, 0.812], ["Ca", 0.815, 0.301, 0.6193], ["Zn", 0.2315, 0.8315, 0.8682], ["Zn", 0.0806, 0.9731, 0.5351], ["O", 0.0891, 0.4343, 0.8066], ["O", 0.74, 0.3852, 0.5621], ["O", 0.9587, 0.7086, 0.8248], ["O", 0.0443, 0.5017, 0.4296], ["O", 0.6412, 0.1285, 0.9869], ["O", 0.8063, 0.9928, 0.8103], ["O", 0.3184, 0.9078, 0.7543], ["O", 0.1754, 0.2769, 0.6118], ["Ca", 0.0555, 0.4799, 0.4945], ["O", 0.6883, 0.2899, 0.9008], ["O", 0.5909, 0.407, 0.7315], ["Ca", 0.9436, 0.6958, 0.7022], ["O", 0.283, 0.2899, 0.4245], ["Ca", 0.2683, 0.9977, 0.64], ["O", 0.5338, 0.0175, 0.4289], ["O", 0.3918, 0.7999, 0.8597], ["O", 0.0898, 0.7933, 0.5309], ["O", 0.2527, 0.5414, 0.4858], ["Zn", 0.7631, 0.5332, 0.5335], ["Ca", 0.1107, 0.3997, 0.8674], ["O", 0.5218, 0.7, 0.9623], ["O", 0.4142, 0.7933, 0.5089], ["Ca", 0.2798, 0.8401, 0.562], ["Ca", 0.5102, 0.2398, 0.4269], ["Ca", 0.606, 0.999, 0.8023], ["O", 0.6582, 0.5109, 0.8234], ["O", 0.4161, 0.126, 0.6679], ["O", 0.5945, 0.0789, 0.5569], ["O", 0.8065, 0.9729, 0.9646], ["O", 0.8746, 0.3675, 0.3993], ["Ca", 0.2541, 0.5189, 0.423], ["O", 0.849, 0.8851, 0.7203], ["Zn", 0.9975, 0.1861, 0.6983], ["Ca", 0.1177, 0.2806, 0.7658], ["O", 0.0504, 0.353, 0.7078], ["Ca", 0.5923, 0.8093, 0.5554], ["O", 0.4265, 0.9017, 0.6], ["O", 0.3757, 0.8713, 0.3988], ["O", 0.6053, 0.6079, 0.526], ["Ca", 0.6038, 0.6996, 0.8551], ["O", 0.0322, 0.2135, 0.9603], ["Ca", 0.6352, 0.875, 0.7096], ["Ca", 0.8122, 0.1915, 0.9374], ["Ca", 0.3212, 0.3429, 0.4875], ["O", 0.2349, 0.011, 0.5027], ["O", 0.4644, 0.2651, 0.9586], ["Ca", 0.8775, 0.9744, 0.6574], ["O", 0.9358, 0.015, 0.5071], ["O", 0.5006, 0.5495, 0.8938], ["O", 0.371, 0.8696, 0.9857], ["Ca", 0.5873, 0.7276, 0.4697], ["Ca", 0.4739, 0.0086, 0.4973], ["O", 0.7289, 0.5368, 0.959], ["Ca", 0.5013, 0.2265, 0.8877], ["Ca", 0.6219, 0.6029, 0.7631], ["O", 0.126, 0.1273, 0.4002], ["O", 0.7166, 0.199, 0.4224], ["O", 0.9101, 0.756, 0.6413], ["O", 0.9649, 0.7676, 0.9566], ["Ca", 0.4158, 0.7355, 0.6365], ["O", 0.9141, 0.6021, 0.5236], ["O", 0.2092, 0.7205, 0.4211], ["Ca", 0.3683, 0.4914, 0.8472], ["Ca", 0.7533, 0.9991, 0.4452], ["Ca", 0.8781, 0.8031, 0.501], ["O", 0.8174, 0.2039, 0.6914], ["O", 0.7717, 0.7394, 0.8893], ["Ca", 0.6232, 0.3255, 0.7916], ["Ca", 0.3951, 0.0822, 0.7314], ["Ca", 0.3935, 0.587, 0.5293], ["O", 0.6087, 0.654, 0.6216], ["O", 0.6199, 0.632, 0.4026], ["Ca", 0.3809, 0.4484, 0.7355], ["O", 0.1363, 0.6287, 0.9856], ["Zn", 0.0587, 0.1395, 0.6141], ["Ca", 0.8493, 0.3886, 0.7276], ["Ca", 0.241, 0.2818, 0.6767], ["O", 0.8994, 0.0818, 0.8922], ["O", 0.468, 0.4621, 0.4256], ["O", 0.9596, 0.9889, 0.4267], ["Ca", 0.5812, 0.2677, 0.5364], ["O", 0.8717, 0.3635, 0.9874], ["Ca", 0.8934, 0.9004, 0.8599], ["O", 0.3044, 0.3145, 0.8842], ["O", 0.0893, 0.0715, 0.6672], ["Ca", 0.4064, 0.7855, 0.7953], ["O", 0.2279, 0.0487, 0.959], ["O", 0.101, 0.7298, 0.7408], ["O", 0.1359, 0.2865, 0.5072], ["O", 0.676, 0.9251, 0.6493], ["O", 0.3592, 0.4702, 0.6698], ["O", 0.8244, 0.5925, 0.7469], ["Ca", 0.7967, 0.0275, 0.5545], ["Ca", 0.2381, 0.1934, 0.5547], ["O", 0.6354, 0.3589, 0.6409], ["Ca", 0.5221, 0.4772, 0.9531], ["O", 0.4099, 0.3812, 0.5569], ["Ca", 0.082, 0.1209, 0.4702], ["Ca", 0.9942, 0.6629, 0.8878], ["O", 0.7965, 0.8225, 0.5686], ["Ca", 0.2887, 0.4527, 0.6079], ["Ca", 0.5827, 0.4809, 0.59], ["Ca", 0.1331, 0.6311, 0.7969], ["Ca", 0.9687, 0.7185, 0.5795], ["Ca", 0.0266, 0.9912, 0.9366], ["Ca", 0.8452, 0.7934, 0.7795], ["O", 0.3209, 0.6427, 0.5858], ["Zn", 0.7407, 0.7724, 0.6247], ["O", 0.5168, 0.6933, 0.7112], ["O", 0.7678, 0.7853, 0.4315], ["O", 0.6722, 0.892, 0.4969], ["O", 0.5836, 0.1747, 0.8327], ["Ca", 0.8304, 0.0887, 0.7526], ["O", 0.8864, 0.1161, 0.6059], ["Ca", 0.3453, 0.6613, 0.9178]]}, "structure_after_r2scan": {"lattice_angstrom": [[10.88, 0.0, 0.0], [0.0, 10.88, 0.0], [0.0, 0.0, 35.27]], "sites_fractional": [["Si", 0.0154, 0.0241, 0.3847], ["Si", 0.2265, 0.2286, 0.385], ["Si", 0.9769, 0.4694, 0.3886], ["Si", 0.2691, 0.7745, 0.3824], ["Si", 0.4813, 0.9741, 0.3871], ["Si", 0.7711, 0.2624, 0.3855], ["Si", 0.5209, 0.5212, 0.3866], ["Si", 0.7296, 0.7303, 0.3904], ["Si", 0.1212, 0.3729, 0.347], ["Si", 0.3752, 0.1217, 0.3485], ["Si", 0.1234, 0.88, 0.3469], ["Si", 0.3776, 0.6257, 0.3464], ["Si", 0.6279, 0.3769, 0.3483], ["Si", 0.8763, 0.1271, 0.3453], ["Si", 0.6285, 0.8728, 0.3491], ["Si", 0.875, 0.6227, 0.3521], ["Si", 0.0, 0.2505, 0.307], ["Si", 0.25, 0.0008, 0.308], ["Si", 0.9976, 0.7481, 0.3103], ["Si", 0.2496, 0.4991, 0.3089], ["Si", 0.4999, 0.2508, 0.3098], ["Si", 0.7495, 0.9989, 0.3089], ["Si", 0.5031, 0.7516, 0.3084], ["Si", 0.7526, 0.5027, 0.3095], ["Si", 0.125, 0.125, 0.2699], ["Si", 0.375, 0.375, 0.2699], ["Si", 0.125, 0.625, 0.2699], ["Si", 0.375, 0.875, 0.2699], ["Si", 0.625, 0.125, 0.2699], ["Si", 0.875, 0.375, 0.2699], ["Si", 0.625, 0.625, 0.2699], ["Si", 0.875, 0.875, 0.2699], ["Si", 0.0, 0.0, 0.2314], ["Si", 0.25, 0.25, 0.2314], ["Si", 0.0, 0.5, 0.2314], ["Si", 0.25, 0.75, 0.2314], ["Si", 0.5, 0.0, 0.2314], ["Si", 0.75, 0.25, 0.2314], ["Si", 0.5, 0.5, 0.2314], ["Si", 0.75, 0.75, 0.2314], ["Si", 0.125, 0.375, 0.1928], ["Si", 0.375, 0.125, 0.1928], ["Si", 0.125, 0.875, 0.1928], ["Si", 0.375, 0.625, 0.1928], ["Si", 0.625, 0.375, 0.1928], ["Si", 0.875, 0.125, 0.1928], ["Si", 0.625, 0.875, 0.1928], ["Si", 0.875, 0.625, 0.1928], ["Si", 0.0, 0.25, 0.1542], ["Si", 0.25, 0.0, 0.1542], ["Si", 0.0, 0.75, 0.1542], ["Si", 0.25, 0.5, 0.1542], ["Si", 0.5, 0.25, 0.1542], ["Si", 0.75, 0.0, 0.1542], ["Si", 0.5, 0.75, 0.1542], ["Si", 0.75, 0.5, 0.1542], ["Si", 0.125, 0.125, 0.1157], ["Si", 0.375, 0.375, 0.1157], ["Si", 0.125, 0.625, 0.1157], ["Si", 0.375, 0.875, 0.1157], ["Si", 0.625, 0.125, 0.1157], ["Si", 0.875, 0.375, 0.1157], ["Si", 0.625, 0.625, 0.1157], ["Si", 0.875, 0.875, 0.1157], ["Si", 0.0011, 0.999, 0.0762], ["Si", 0.2523, 0.2484, 0.0756], ["Si", 0.0017, 0.4984, 0.0773], ["Si", 0.2444, 0.7553, 0.0775], ["Si", 0.501, 0.9984, 0.0776], ["Si", 0.7486, 0.2517, 0.0773], ["Si", 0.5004, 0.4995, 0.0764], ["Si", 0.7511, 0.7479, 0.0757], ["Si", 0.1271, 0.3766, 0.0373], ["Si", 0.3775, 0.1182, 0.0375], ["Si", 0.1227, 0.876, 0.0353], ["Si", 0.3717, 0.63, 0.041], ["Si", 0.6236, 0.3731, 0.0365], ["Si", 0.8766, 0.1286, 0.0397], ["Si", 0.6229, 0.8744, 0.0376], ["Si", 0.8797, 0.6211, 0.0375], ["Si", 0.9831, 0.2689, 0.9997], ["Si", 0.2703, 0.9815, 0.9969], ["Si", 0.02, 0.7254, 0.997], ["Si", 0.2336, 0.5268, 0.0012], ["Si", 0.5209, 0.2192, 0.9983], ["Si", 0.7358, 0.0201, 0.002], ["Si", 0.4715, 0.7701, 0.0007], ["Si", 0.7755, 0.477, 0.999], ["Ca", 0.7422, 0.7596, 0.9509], ["O", 0.2438, 0.8322, 0.6714], ["O", 0.3015, 0.4795, 0.9629], ["O", 0.8023, 0.2924, 0.7839], ["Ca", 0.545, 0.5251, 0.6753], ["Ca", 0.5229, 0.0405, 0.6183], ["O", 0.1312, 0.0122, 0.5812], ["O", 0.5954, 0.7858, 0.7958], ["Ca", 0.5802, 0.2282, 0.6922], ["O", 0.1859, 0.5988, 0.875], ["Ca", 0.2852, 0.726, 0.7199], ["O", 0.0706, 0.8584, 0.8859], ["Ca", 0.7155, 0.4783, 0.8918], ["O", 0.5796, 0.0637, 0.7406], ["O", 0.2832, 0.2609, 0.7381], ["O", 0.334, 0.5901, 0.7837], ["Ca", 0.7825, 0.182, 0.8458], ["O", 0.9081, 0.4661, 0.8743], ["O", 0.4649, 0.2081, 0.4863], ["O", 0.0113, 0.0997, 0.7462], ["Ca", 0.2035, 0.7962, 0.4786], ["Ca", 0.2471, 0.2638, 0.9444], ["Ca", 0.1006, 0.9293, 0.7247], ["Ca", 0.8613, 0.4959, 0.8114], ["Ca", 0.7906, 0.2922, 0.6207], ["Zn", 0.2087, 0.7879, 0.8682], ["Zn", 0.0518, 0.9657, 0.5334], ["O", 0.0691, 0.4324, 0.8052], ["O", 0.715, 0.3766, 0.5632], ["O", 0.9386, 0.7048, 0.8233], ["O", 0.0389, 0.5034, 0.4285], ["O", 0.6367, 0.1274, 0.9863], ["O", 0.7868, 0.9901, 0.8094], ["O", 0.2965, 0.9049, 0.7556], ["O", 0.152, 0.2708, 0.6105], ["Ca", 0.039, 0.4731, 0.493], ["O", 0.6863, 0.2817, 0.8988], ["O", 0.5634, 0.4053, 0.7319], ["Ca", 0.9193, 0.6919, 0.702], ["O", 0.2813, 0.2892, 0.4232], ["Ca", 0.2445, 0.9959, 0.6387], ["O", 0.53, 0.0205, 0.428], ["O", 0.3779, 0.7671, 0.861], ["O", 0.0641, 0.7867, 0.5294], ["O", 0.2374, 0.5321, 0.4852], ["Zn", 0.7413, 0.5206, 0.5329], ["Ca", 0.097, 0.3992, 0.8661], ["O", 0.5191, 0.7015, 0.9627], ["O", 0.3928, 0.7886, 0.5082], ["Ca", 0.2561, 0.8382, 0.5601], ["Ca", 0.5074, 0.241, 0.4274], ["Ca", 0.5867, 0.9986, 0.8017], ["O", 0.6371, 0.5084, 0.8236], ["O", 0.394, 0.1229, 0.667], ["O", 0.5704, 0.0671, 0.5561], ["O", 0.8004, 0.9722, 0.9637], ["O", 0.8727, 0.3652, 0.3986], ["Ca", 0.2483, 0.5158, 0.4228], ["O", 0.8265, 0.8814, 0.7194], ["Zn", 0.9744, 0.1828, 0.6966], ["Ca", 0.0948, 0.2767, 0.7646], ["O", 0.0282, 0.3496, 0.7063], ["Ca", 0.5694, 0.8012, 0.5548], ["O", 0.3977, 0.8973, 0.5998], ["O", 0.377, 0.8696, 0.3975], ["O", 0.5868, 0.6033, 0.5243], ["Ca", 0.5924, 0.6949, 0.8562], ["O", 0.0285, 0.2141, 0.9594], ["Ca", 0.6135, 0.8733, 0.7081], ["Ca", 0.8111, 0.1865, 0.9362], ["Ca", 0.3046, 0.3339, 0.4872], ["O", 0.2086, 0.0039, 0.5018], ["O", 0.4601, 0.2663, 0.9588], ["Ca", 0.8563, 0.9664, 0.6561], ["O", 0.9078, 0.0072, 0.504], ["O", 0.4942, 0.5386, 0.897], ["O", 0.3672, 0.869, 0.9852], ["Ca", 0.5668, 0.721, 0.4685], ["Ca", 0.4625, 0.0021, 0.4956], ["O", 0.723, 0.5344, 0.9598], ["Ca", 0.492, 0.2402, 0.8872], ["Ca", 0.5979, 0.6009, 0.763], ["O", 0.122, 0.1263, 0.3993], ["O", 0.7151, 0.1979, 0.4226], ["O", 0.8876, 0.7442, 0.6404], ["O", 0.9586, 0.766, 0.9574], ["Ca", 0.3867, 0.7308, 0.6358], ["O", 0.8944, 0.5884, 0.5241], ["O", 0.2122, 0.7182, 0.4205], ["Ca", 0.3563, 0.5027, 0.8487], ["Ca", 0.7507, 0.9965, 0.447], ["Ca", 0.8517, 0.7881, 0.5014], ["O", 0.7937, 0.2026, 0.6902], ["O", 0.7615, 0.7366, 0.8903], ["Ca", 0.6032, 0.3245, 0.7916], ["Ca", 0.3717, 0.0766, 0.7308], ["Ca", 0.3727, 0.5823, 0.529], ["O", 0.5803, 0.6513, 0.62], ["O", 0.6152, 0.6322, 0.4012], ["Ca", 0.3553, 0.4453, 0.7354], ["O", 0.1327, 0.6289, 0.9858], ["Zn", 0.0329, 0.1343, 0.6128], ["Ca", 0.827, 0.3864, 0.7265], ["Ca", 0.2189, 0.2796, 0.6756], ["O", 0.8936, 0.0785, 0.8904], ["O", 0.4637, 0.4647, 0.425], ["O", 0.9524, 0.9868, 0.4241], ["Ca", 0.5579, 0.2589, 0.5379], ["O", 0.87, 0.3643, 0.9866], ["Ca", 0.8827, 0.8991, 0.8585], ["O", 0.2914, 0.3219, 0.8838], ["O", 0.0635, 0.0659, 0.6657], ["Ca", 0.3877, 0.7845, 0.7967], ["O", 0.2213, 0.0455, 0.9588], ["O", 0.0806, 0.7249, 0.7385], ["O", 0.1166, 0.2794, 0.5052], ["O", 0.6556, 0.918, 0.6475], ["O", 0.3365, 0.4702, 0.6683], ["O", 0.8008, 0.5889, 0.7465], ["Ca", 0.7727, 0.0182, 0.5533], ["Ca", 0.2121, 0.186, 0.5537], ["O", 0.6136, 0.3588, 0.6421], ["Ca", 0.5154, 0.4786, 0.9573], ["O", 0.3872, 0.3764, 0.5564], ["Ca", 0.0625, 0.1144, 0.4688], ["Ca", 0.9723, 0.66, 0.888], ["O", 0.7762, 0.8129, 0.5674], ["Ca", 0.2623, 0.4493, 0.6065], ["Ca", 0.5589, 0.4735, 0.5908], ["Ca", 0.1108, 0.6288, 0.7937], ["Ca", 0.949, 0.7079, 0.5788], ["Ca", 0.0224, 0.9833, 0.935], ["Ca", 0.8196, 0.7912, 0.7792], ["O", 0.2918, 0.6399, 0.5846], ["Zn", 0.7185, 0.7629, 0.6235], ["O", 0.4972, 0.6926, 0.7109], ["O", 0.7616, 0.7816, 0.4324], ["O", 0.6503, 0.8845, 0.4965], ["O", 0.5668, 0.1732, 0.8326], ["Ca", 0.8095, 0.0861, 0.7514], ["O", 0.8608, 0.1086, 0.6048], ["Ca", 0.344, 0.6589, 0.9213]]}, "definitions": "The barrier for holes is the channel's valence edge less the insulator's, and that for electrons is the insulator's conduction edge less the channel's. By our own rule, the glass's valence edge passes over one filled level for every 20 anions, which in oxides usually puts it 0.2 to 0.7 eV under the highest, and with nitrogen can put it further. Its conduction edge passes over up to as many empty levels that are spread over fewer than ten atoms.", "run_times": ["r²SCAN and HSE06 on the channel's crystal in our DFT code (8 atoms): 26 s on 16 vCPUs (Intel Xeon).", "melt, quench and vibrations of the glass with PET-MAD, 6 runs (114 atoms): 795 to 2,146 s each on 4 vCPUs (AMD EPYC, Intel Xeon).", "r²SCAN relaxation of the glass in our DFT code, 6 runs (114 atoms): 209 to 789 s each on 16 vCPUs (AMD EPYC, Intel Xeon).", "levels of the glass in our DFT code, once with HSE06 and twice with dielectric-dependent PBE0, 6 runs (114 atoms): 327 to 732 s each on 16 vCPUs (AMD EPYC, Intel Xeon).", "melt and quench of the insulator on the channel with PET-MAD, 10 runs (230 atoms): 686 to 2,112 s each on 16 vCPUs (AMD EPYC, Intel Xeon).", "r²SCAN relaxation of the stack in our DFT code, 10 runs (230 atoms): 147 to 583 s each on 16 vCPUs (AMD EPYC, Intel Xeon)."]}